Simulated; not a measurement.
{"formula": "FeVO4·H2O", "space_group": "P-1", "property": "surface energy and band edges", "of": {"face": "(0 1 0)", "termination": "H (out of OH), with O at 0.97 Å, H at 1.37 Å, O (out of OH) at 1.50 Å and Fe at 1.95 Å beneath it as cut"}, "method": {"name": "r²SCAN+U (U = 2.5 eV on Fe and 1 eV on V) on a slab, with HSE06 for the band edges that are marked so", "program": "dft", "known_error": "Magnets with a gap are untested, and on ten faces of other crystals ionisation energies were on average 0.8 eV too low in r²SCAN and 0.4 eV off in HSE06, and up to 1.7 and 1.1 too low. No slab in those tests had a U."}, "notes": ["The slab was started in the crystal's magnetic order, and no other was tried at the face.", "The band edges are the crystal's own, and leave out the face's states in the gap.", "The moments are sizes, for each element's outermost atoms, however deep those lie. Each is within a sphere whose radius is about 0.4 of its atom's shortest bond, so a change in that bond at the face changes the value by that alone.", "The cut isn't flat, but goes round some atoms.", "With a U, the d or f electrons at a face may have several states, and no other was sought.", "The slab is bare and stoichiometric. A learned potential (PET-OMat) chose its cut and starting positions, from which r²SCAN+U relaxed it, with its middle held. A reconstruction may have been missed.", "The remaining notes are on the crystal's structure and ground state.", "In our tests on oxides, the gap in r²SCAN with a U missed measured ones by 0.5 eV on average, and was about as often too wide as too narrow.", "r²SCAN+U can choose the wrong magnetic order, or give one to a crystal that really has none."], "caution": "Some of these results are doubtful; see the notes after them.", "values": {"surface_energy_J_per_m2": 0.43, "ionisation_energy_eV": 7.0, "electron_affinity_eV": 4.34, "ionisation_energy_hse06_eV": 7.77, "electron_affinity_hse06_eV": 4.1, "gap_at_face_eV": 2.51, "filled_surface_states_above_valence_top_eV": 0.16, "tensile_surface_stress_averaged_over_directions_N_per_m": 0.6, "outer_atoms_move_out_from_slab_middle_A": {"H": -0.48}, "moment_within_spheres_of_topmost_atoms_μB": {"Fe": 3.86}, "their_moment_within_spheres_in_the_crystal_μB": {"Fe": 3.98}}, "structure": {"cell": {"a": 5.478, "b": 5.654, "c": 6.654, "alpha": 100.65, "beta": 95.08, "gamma": 107.22}, "sites": [["Fe", "2i", 0.1354, 0.2206, 0.2006], ["V", "2i", 0.2407, 0.3772, 0.7454], ["O", "2i", 0.1192, 0.2631, 0.4956], ["O", "2i", 0.1237, 0.1365, 0.8811], ["O", "2i", 0.1456, 0.6334, 0.8353], ["O", "2i", 0.4095, 0.0344, 0.237], ["O", "2i", 0.4276, 0.5294, 0.2221], ["H", "2i", 0.3709, 0.8507, 0.2063], ["H", "2i", 0.4206, 0.8892, 0.8003]], "relaxed_in": "r²SCAN+U (U = 2.5 eV on Fe and 1 eV on V)", "starting_structure": "a measured one from the Crystallography Open Database", "slab": {"atoms": 108, "thickness_A": 15.8, "surface_cell": {"a": 6.65, "b": 10.96, "gamma": 95.1}}}, "ground_state": {"method": "r²SCAN+U", "program": "dft", "energy_above_hull_meV_per_atom": 0, "magnetic_order": "antiferromagnetic"}, "notes_on_the_results": {"notes": ["Relaxing moves H atoms by up to 1.4 Å, so the values are of a face that has rearranged, and may no longer end as it was cut.", "The cut breaks 5.5 Fe–O (2.04 Å) bonds per nm², besides 5.5 H···O (1.95 Å) hydrogen bonds, for the two new faces together."]}, "run_times": {"this_property": ["The learned potential PET-OMat, first guess at the structure, which DFT may not use (36 atoms): 16 s on 4 vCPUs (AMD EPYC).", "The learned potential PET-OMat, screening and relaxations of candidate slabs, 5 runs: from 10 s (at most 96 atoms) to 11 min (at most 200 atoms, 9 faces) on 16 vCPUs, summing to 26 min.", "r²SCAN+U relaxation in a fixed cell, 6 runs (6 k-points, spin-polarised, cell with vacuum): from 39 s (72 atoms, 6 steps) to 5.7 min (180 atoms, 6 steps) on 16 vCPUs, summing to 15 min.", "r²SCAN+U single point, 12 runs (spin-polarised): from 9 s (36 atoms, 40 k-points) to 5.0 min (180 atoms, 8 k-points, cell with vacuum) on 16 vCPUs, summing to 15 min.", "r²SCAN+U single point with band energies, 4 runs (spin-polarised): from 9 s (36 atoms, 24 k-points, bands at 1 k-point) to 10 min (180 atoms, 8 k-points, bands at 17 k-points, cell with vacuum) on 16 vCPUs (Intel Xeon), summing to 19 min.", "HSE06 single point with band energies (36 atoms, 24 k-points, bands at 5 k-points, spin-polarised): 58 s on 16 vCPUs (AMD EPYC).", "HSE06 single point, 3 runs (spin-polarised, cell with vacuum): from 2.9 min (108 atoms, 2 k-points) to 5.1 min (72 atoms, 6 k-points) on 16 vCPUs (Intel Xeon), summing to 11 min.", "Together these used 23 vCPU-hours.", "These runs were for 3 cuts of its faces together."]}}